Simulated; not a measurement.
{"formula": "K4AgCu3F12", "space_group": "Im-3m", "property": "magnetic ground state among collinear orders", "method": {"name": "r²SCAN", "program": "dft", "known_error": "On insulators without a U in our tests, it told rightly whether a magnet has a net moment or is an antiferromagnet in 124 of 135, missed measured ordered moments by 0.4 μB on average, and gave an order to 9 of 22 that really have none. Its competing phases and elements may have used any of our builds. Put on one zero, their energies agreed within 0.13 meV per atom in nine of ten, but about one magnetic run in fifty ended in another state."}, "notes": ["The moments are spins alone, and a site's is that within a sphere whose radius is about 0.4 of its atom's shortest bond.", "A label such as F1 counts that element's sites, in the structure's order."], "caution": "Some of these results are doubtful; see the notes after them.", "values": {"magnetic_order": "antiferromagnetic", "kind_of_order_is_decided_in_this_method": true, "net_moment_μB_per_formula_unit": 0.0, "site_moments_μB": {"Ag": [0.04, -0.04], "Cu": [0.98, -0.98, 0.77, -0.77], "F1": [0.1, -0.1, 0.0], "F2": [0.07, -0.07]}, "list_of_orders": [{"order": "the ground state's order (spins opposed in 1/3 of the Cu–Cu pairs at 4.11 Å)", "energy_meV_per_magnetic_atom": -19.5}, {"order": "parallel spins", "energy_meV_per_magnetic_atom": 0}, {"order": "spins opposed in 2/3 of the Cu–Cu pairs at 4.11 Å", "energy_meV_per_magnetic_atom": 4.6}, {"order": "spins opposed in all of the Cu–Cu pairs at 4.11 Å", "energy_meV_per_magnetic_atom": 35}]}, "structure": {"cell": {"a": 8.222}, "sites": [["K", "8c", 0.25, 0.25, 0.25], ["Ag", "2a", 0, 0, 0], ["Cu", "6b", 0, 0.5, 0.5], ["F", "12d", 0.25, 0, 0.5], ["F", "12e", 0.2733, 0, 0]], "relaxed_in": "r²SCAN", "starting_structure": "a calculated one from the Alexandria database"}, "ground_state": {"method": "r²SCAN", "program": "dft", "energy_above_hull_meV_per_atom": 4}, "notes_on_the_results": {"notes": ["By their coarse meshes of k-points, the list's energies can be several meV off.", "Spins are opposed in 1/3 of the Cu–Cu pairs at 4.11 Å and in 2/3 at 5.81 Å. The spins form alternating (100) layers, 4.1 Å apart. The pairs that F bridges at over 140° are Cu–F–Cu at 4.11 Å (180°), 1/3 opposed.", "This is the lowest state found from eight collinear starts. The list's distances and energies, per Cu, are from rougher runs with fewer k-points, on the structure relaxed from parallel spins. With the two compared states relaxed and with the full k-points, this state lies 43 meV per Cu below parallel spins. The list leaves out the state without moments, which lies at +260.", "In its magnetic order, a distortion strains the crystal by up to 1.4% and shifts atoms by up to 0.10 Å, which is averaged out in the structure that is given. Before that averaging, 1/3 of Cu has 6 F (2 at 1.89 and 4 at 1.97 Å) and 2/3 has 6 F (2 at 1.85, 2 at 2.03 and 2 at 2.17 Å).", "Without a U, the gap in r²SCAN of a compound with moments on an open d shell can be several times too narrow."]}}